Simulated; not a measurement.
{"step": "cyclo[CH2CH2CH2CH2CH]* → cyclo[CH2CH2CH2CHCH]* + H*", "face": "CsCl-type RuSi(110)", "about": "Part of a network of reactions for the thermal atomic layer deposition of RuSi on itself. The slab was cut from the crystal at rev-vdW-DF2's lattice (a = 2.931 Å), and is 6.3 Å thick, with its lowest 50% of atoms held and Ru and Si outermost. In rev-vdW-DF2 it had the lowest surface energy of 8 endings of 5 low-index faces that aren't polar, each in its smallest cell, at chemical potentials midway between those of the film's equilibria with its two neighbouring solids. In rev-vdW-DF2's tests of this slab with Cl, CO and an adatom, a finer k-mesh than the energies' moved an energy of adsorption by up to 0.03 eV (1.5%), a wider cell (where the site was the same) by 0.02 eV (1.1%), and more held layers by 0.04 eV (2.2%), where the percentages are of those energies' mean size. The film is taken to be this form of the crystal, though it may grow in another, or be amorphous.", "method": "Plane-wave PAW DFT in our DFT code. rev-vdW-DF2 made the structures and vibrations, from starts that learned potentials proposed, and r²SCAN+rVV10, optB88-vdW and RPBE are single points on those structures. optB88-vdW is close kin to rev-vdW-DF2, so their agreement shows little, and RPBE has no dispersion, so it binds large fragments too weakly. A star marks what is adsorbed. Each fragment is alone in its cell on a clean face, where a film that grows is crowded and rough. Energies are electronic, with no zero-point energy unless they say so. The slab is Ru32Si32, with its lowest 32 atoms held, in a cell of 0.97 nm² by 25 Å, with a dipole correction. Its k-mesh is 2×2 shifted for structures and 3×3 for energies, which are extrapolated from a Gaussian smearing of 0.2 eV. Each energy had a search for lower electronic states. rev-vdW-DF2's also tested for a magnet, and the other methods have spin only where it found one. Wavenumbers are with the slab held still, so by the reduced mass the stretch of a bond to one of its atoms is too low, by up to about half where that atom is much the lighter. Reactants and products are each at their lowest found, and apart, from runs that aren't among those timed here. Atoms count as bonded within 1.22 times the sum of their covalent radii plus 0.1 Å, and hollows of different stacking aren't told apart.", "search": "The learned potential PET-MAD began 18 scans and 40 guesses with the bonds half made, and refined the lowest, which it also tried at 24 other places. Another learned potential climbed from 32 copies of the lowest tops. DFT tried 4 of the lowest paths, and a lower one may exist. Moves between sites and conformers are taken to be faster than the step. One calculator jumped between all these structures, which is the likely cause of any warning on its trajectory's energy.", "known_errors": ["Against 15 barriers of small molecules on Ru, Rh, Ir and NiAl, derived from measurements (three are those of functionals that match molecular beams, one of them RPBE), the mean absolute error was 0.41 eV (46% of the mean size) in rev-vdW-DF2, 0.50 (55%) in r²SCAN+rVV10, 0.35 (39%) in optB88-vdW and 0.16 (18%) in RPBE. On average rev-vdW-DF2 put the 7 from the gas 0.56 eV (77%) too low, the 5 splittings on the surface 0.29 eV (31%) too low and the 3 recombinations 0.28 eV (22%) too high. In rev-vdW-DF2, 29 differences between them of over 0.2 eV (0.87 on average) were 58% off, and 86% had the right sign. So rev-vdW-DF2 missed our pass mark (0.2 eV and 25%, with differences under 50% off and 85% right in sign). RPBE met it. Trends between faces are barely tested. No measured case had a halogen, a precursor or a large ligand, or was on Mo or a silicide.", "A random 162 steps were searched again on PET-MAD alone, about three times as hard and from another seed. In rev-vdW-DF2 its top was over 0.1 eV lower (about 14% of a typical barrier) in 24, and that much higher in 11. Only 10 of the lower ones were converged saddles that lead to the products, and those were at most 0.5 eV lower.", "As a test of the program alone, VASP made r²SCAN+rVV10 single points on the same structures for 1099 steps of smaller fragments without spin. Its barriers differed from our DFT code's by a mean 0.004 eV (0.6% of their mean size), and by at most 0.03."], "outcome": "The top is a saddle that was converged on DFT's forces, with a negative curvature along its mode. DFT relaxations from its two sides gave the structures before and after it. Those could stop at 0.05 eV/Å, so either may be a shelf and no true minimum.", "top_above_the_reactants_eV": {"rev-vdW-DF2": 0.57, "r²SCAN+rVV10": 0.59, "optB88-vdW": 0.8, "RPBE": 0.79, "range": "0.23 eV, 33% of their mean size (0.23 eV without RPBE)"}, "reaction_energy_eV": {"rev-vdW-DF2": -0.19, "r²SCAN+rVV10": -0.22, "optB88-vdW": 0.01, "RPBE": 0.09, "range": "0.31 eV, 243% of their mean size (0.23 eV without RPBE)", "signs": "differ, but only by RPBE's"}, "rates": {"about": "By transition-state theory, at kT/h over the highest in free energy of the top and the two sides, with no tunnelling, diffusion or count of equivalent paths. Where two fragments meet, a constant is per site, and is to be multiplied by both coverages. The adsorbate's atoms vibrate harmonically on a rigid slab, with imaginary modes and those under 50 cm⁻¹ raised to that, which understates the entropy of what is loosely bound.", "°C": [200, 300, 400], "forward": {"rev-vdW-DF2_zero_point_change_to_the_top_eV": -0.14, "rev-vdW-DF2_prefactor_over_the_top_at_300_°C_per_s": "7.1e+12", "log10_rate_constant_per_s": {"rev-vdW-DF2": [8.1, 9.0, 9.6], "r²SCAN+rVV10": [8.0, 8.9, 9.5], "optB88-vdW": [5.7, 7.0, 8.0], "RPBE": [5.8, 7.1, 8.0], "range": [2.4, 2.0, 1.6], "range_without_RPBE": [2.4, 2.0, 1.6]}}, "backward": {"rev-vdW-DF2_zero_point_change_to_the_top_eV": 0.0, "rev-vdW-DF2_prefactor_over_the_top_at_300_°C_per_s": "6.2e+12", "log10_rate_constant_per_s": {"rev-vdW-DF2": [4.6, 6.0, 7.0], "r²SCAN+rVV10": [4.2, 5.7, 6.8], "optB88-vdW": [4.4, 5.9, 6.9], "RPBE": [5.3, 6.6, 7.6], "range": [1.1, 0.9, 0.8], "range_without_RPBE": [0.4, 0.3, 0.2]}}}, "in_rev-vdW-DF2": {"apart": {"cyclo[CH2CH2CH2CH2CH]*": "C to 1 Si", "cyclo[CH2CH2CH2CHCH]*": "C to 1 Ru (×2)", "H*": "H to 1 Ru"}, "along_the_path": {"before": {"eV_against_the_top_on_the_structures_mesh": -0.15, "parting_C12–H13_Å": 1.2, "bonded": "C to 1 Ru (×2); H to 1 Ru"}, "top": {"eV_against_the_top_on_the_structures_mesh": 0.0, "parting_C12–H13_Å": 1.57, "bonded": "C to 1 Ru (×2); H to 1 Ru"}, "after": {"eV_against_the_top_on_the_structures_mesh": -0.17, "parting_C12–H13_Å": 2.25, "bonded": "C to 1 Ru (×2); H to 2 Ru and 1 Si"}}, "at_the_top": {"bonds_to_the_slab_Å": {"C1–Ru(s)": [2.27], "C12–Ru(s)": [2.35], "H13–Ru(s)": [1.73]}, "own_bonds_Å": {"C1–C3": 1.52, "C3–C6": 1.54, "C6–C9": 1.54, "C1–C12": 1.43, "C9–C12": 1.53}, "bader_charge_e": -0.11, "bader_charges_e": {"C1": -0.12, "C3": 0.03, "C6": 0.03, "C9": 0.04, "C12": -0.1}, "work_function_eV": {"clean": 5.14, "with_it": 4.16}, "d_band_centre_of_the_bonded_atoms_when_clean_eV": -1.33, "largest_move_of_a_slab_atom_Å": 0.36, "wavenumbers_cm-1": "743i 57 72 91 167 213 239 309 447 574 614 726 807 831 875 892 908 929 999 1006 1044 1091 1114 1161 1200 1248 1260 1267 1304 1357 1415 1425 1439 1552 2905 2920 2930 2943 2969 3001 3011 3038", "structure_Å": "C1 0.00 0.00 2.29; H2 -0.83 -0.71 2.30; C3 1.25 -0.35 3.08; H4 0.93 -0.81 4.03; H5 1.92 -1.08 2.59; C6 1.94 1.01 3.33; H7 2.66 1.23 2.53; H8 2.51 1.02 4.27; C9 0.79 2.03 3.32; H10 0.34 2.13 4.32; H11 1.11 3.04 3.00; C12 -0.28 1.40 2.43; H13 0.09 2.25 1.16; H14 -1.31 1.75 2.52; Ru(s) 0.08 0.83 0.18"}}, "run_times": ["a search for a fragment's poses with the learned potential PET-MAD (78 atoms): 574 s on 16 vCPUs (Intel Xeon).", "a search for a step's saddles with the learned potential PET-MAD (78 atoms): 708 s on 16 vCPUs (AMD EPYC).", "rev-vdW-DF2 search for a saddle and its ends in our DFT code, with the learned potential PET-MAD choosing the steps, 2 runs (78 atoms): 222 to 399 s each on 16 vCPUs (AMD EPYC).", "rev-vdW-DF2 relaxation of a slab in our DFT code (64 atoms): 22 s on 16 vCPUs (AMD EPYC).", "rev-vdW-DF2 single point on a slab in our DFT code, with a search for lower electronic states, 3 runs (64 to 78 atoms): 13 to 164 s each on 16 vCPUs (AMD EPYC).", "r²SCAN+rVV10 single point on a slab in our DFT code, with a search for lower electronic states, 2 runs (64 to 78 atoms): 79 to 782 s each on 16 vCPUs (AMD EPYC, Intel Xeon).", "optB88-vdW single point on a slab in our DFT code, with a search for lower electronic states, 2 runs (64 to 78 atoms): 22 to 65 s each on 16 vCPUs (AMD EPYC, Intel Xeon).", "RPBE single point on a slab in our DFT code, with a search for lower electronic states, 2 runs (64 to 78 atoms): 19 to 34 s each on 16 vCPUs (AMD EPYC).", "searches for saddles and their ends with a learned potential, and not DFT (78 atoms): 20 s on one shared H100.", "rev-vdW-DF2 force constants of an adsorbate by finite differences in our DFT code, 3 runs (78 atoms): 270 to 1,098 s each on 16 vCPUs (AMD EPYC, Intel Xeon)."]}